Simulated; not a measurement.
{"material": "amorphous SiO₂/largely crystalline HfO₂ with an oxide layer of 75% Nd and 25% Mo", "family": "dipole layers between amorphous silica and largely crystalline hafnia", "design": {"dopant": "Nd", "codopant": "Mo", "share": 25}, "added_cations_1e14_per_cm2": {"Mo": 1.81, "Nd": 5.44}, "method": "Learned potentials made this structure. NEP89 quenched the two films, and PET-MAD relaxed them, and then, with every mass set to 25 u, melted the middle of the stack at 5000 K, held it at 3200 K for 4.5 ps, cooled it to 1400 K in 9 ps and then to 100 K, and relaxed it. r²SCAN in our DFT code at 500 eV (PAW, Γ point, dipole correction) then relaxed it for up to 12 steps, towards 0.12 eV/Å. Atoms tagged 0 stayed where the potentials put them, and those tagged 2 moved as one body. The undoped stacks' and crystalline oxides' values were calculated beforehand in our DFT code, with the same PAW files. A threshold shift is the vacuum step of a blank, which is the same stack with a layer of HfO₂, less this stack's. The learned potential is poor for open 4f shells, so it melted La in place of Nd, and only the DFT relaxation tells the two apart. There Nd is trivalent, with its 4f electrons held in the core, so their levels are left out of the gap.", "check_against_measurements": "This method missed its check: for six elements, differences between mean shifts were 0.32 V off, where 0.25 was allowed and predicting no change gives 0.44. That supports a large change's direction, and not its size. The other quantities are unchecked. No measured shift was compared for Mo. No measured shift was compared for Nd.", "limits": "There is no silicon channel, gate metal or fixed charge, and the layer was put at the interface by hand. The potentials have no explicit long-range electrostatics. PET-MAD's energies favour large dipoles more than r²SCAN's do, so it probably exaggerates differences between layers. The slab's free faces can set its gap. The melt's height is fixed by an assumed volume for each oxide, which the added thickness mostly repeats.", "note": "This is one small glass. Its step scatters from glass to glass by 0.6 to 1.2 V, depending on the layer, so only the mean of many is a prediction. A state's shares are as our DFT code divides it among the atoms, and another division would give other shares.", "caution": "Some of these results are doubtful; see the notes after them.", "zero_of_the_shifts": "The blank only adds HfO₂ to HfO₂, which should shift nothing, yet its vacuum step lies 0.26 ± 0.05 V from that of the stack with no layer, for an unknown cause. So the zero of these shifts is unsure by about that much, and those from the blank were mostly more negative than the measured ones.", "threshold_shift_of_all_cells_V": {"mean": -0.444, "standard_error": 0.076, "cells": 126, "mean_from_the_stack_with_no_layer": -0.181}, "r2SCAN": {"vacuum_step_hafnia_less_silica_eV": -0.83, "slab_gap_eV": 2.716, "highest_filled_state_shares": {"O": 0.95, "Si": 0.0, "Hf": 0.05, "Nd": 0.0, "Mo": 0.0}, "lowest_empty_state_shares": {"O": 0.4, "Si": 0.01, "Hf": 0.02, "Nd": 0.01, "Mo": 0.56}, "threshold_shift_V": -0.758, "largest_force_left_eV_per_angstrom": 0.096, "dopants": {"Mo": {"effective_coordination_number": 4.12, "oxygen_bond_angstrom": 1.803, "share_of_its_oxygens_on_Si": 0.11, "share_of_its_oxygens_on_Hf": 0.44}, "Nd": {"effective_coordination_number": 5.87, "oxygen_bond_angstrom": 2.432, "share_of_its_oxygens_on_Si": 0.16, "share_of_its_oxygens_on_Hf": 0.81}}, "Si_O_Si_bridges": 45, "oxygens_on_one_Si": 6, "O_O_bonds": 0}, "structure_from_the_learned_potentials": {"cell_angstrom": [10.5, 10.5, 30.0], "elements": "O Si O O Si O O O O O O O Si Si O O Si Si O O Si O O O O O O Si Si O Si Si O Si Si Si O Si O O O Si Si O O O O O Si Si O O Si Si O O O O O O Si O O O O Si O O O O Si O O O O Hf O O Hf O O O O O O O Hf O O O O O O Hf O O O O Hf O O O Hf Hf O O Hf Hf O O O O O O O O Hf O Hf O Hf Hf O Hf O Hf O Hf O Hf Hf O Hf O O Hf O Hf Hf O O Hf O Hf O Nd Nd Nd O O O O O O O Nd O O O O Mo O O O Nd Nd Mo", "tags": "11101010001001110000010010011111101100010101111100010010000101001011001012222211221111222121212211221211112221111112122212222121211121212221121111111111111111111111111", "positions_angstrom": [[2.207, 5.24, 10.171], [0.094, 9.788, 11.181], [9.71, 0.613, 11.584], [10.174, 3.996, 5.369], [4.48, 2.336, 11.241], [6.128, 1.006, 5.847], [5.625, 1.731, 10.294], [4.032, 7.667, 8.471], [0.287, 7.834, 7.685], [8.171, 8.088, 8.035], [3.776, 1.166, 12.118], [9.475, 1.37, 5.761], [5.433, 10.312, 6.742], [3.436, 4.37, 9.644], [9.98, 8.867, 10.005], [3.259, 1.489, 15.065], [9.619, 8.668, 8.435], [2.504, 10.096, 7.003], [2.319, 4.42, 5.748], [2.261, 8.677, 6.201], [0.765, 8.012, 6.141], [7.201, 6.993, 10.203], [1.303, 0.606, 6.63], [10.314, 9.224, 5.53], [8.84, 5.434, 11.766], [5.412, 8.695, 6.424], [7.575, 3.194, 5.671], [2.264, 6.361, 11.341], [3.079, 10.258, 11.726], [4.855, 5.036, 10.157], [7.653, 6.516, 11.703], [8.202, 1.314, 11.437], [10.197, 4.099, 9.972], [4.936, 7.294, 7.166], [4.97, 5.145, 11.79], [9.572, 3.994, 11.482], [6.409, 2.52, 7.974], [6.594, 1.3, 9.035], [6.242, 6.45, 7.614], [3.304, 2.889, 10.275], [8.523, 5.543, 8.593], [9.391, 8.43, 13.469], [10.264, 0.127, 6.414], [7.893, 0.875, 9.881], [0.038, 3.514, 12.693], [2.847, 9.609, 13.23], [6.3, 5.86, 12.342], [8.128, 7.782, 12.624], [9.132, 2.937, 6.078], [0.816, 5.0, 6.002], [6.099, 10.469, 8.224], [2.275, 7.746, 10.45], [6.217, 2.586, 6.348], [9.75, 4.507, 8.467], [3.164, 6.347, 20.015], [9.269, 3.171, 7.682], [0.504, 5.069, 7.6], [4.152, 6.164, 6.29], [0.719, 6.55, 5.437], [4.033, 9.481, 10.665], [3.755, 4.588, 6.521], [3.659, 6.025, 12.214], [2.544, 9.824, 8.595], [3.454, 4.271, 8.084], [0.115, 8.876, 12.504], [7.463, 6.754, 8.606], [4.933, 3.557, 12.245], [8.354, 2.919, 11.399], [3.888, 0.28, 6.601], [4.923, 3.544, 6.022], [3.231, 8.641, 9.495], [9.679, 10.195, 7.877], [1.183, 7.932, 20.644], [2.703, 2.357, 22.611], [10.477, 2.349, 22.805], [4.107, 7.598, 23.101], [2.735, 0.6, 24.562], [7.987, 0.601, 24.562], [10.145, 8.202, 19.379], [1.511, 3.846, 20.576], [10.471, 5.845, 22.81], [7.981, 4.1, 24.576], [2.269, 6.852, 15.531], [7.414, 1.738, 18.564], [9.876, 7.403, 14.606], [3.412, 4.547, 16.191], [9.354, 4.096, 23.101], [2.731, 4.097, 24.571], [0.296, 0.594, 24.62], [6.671, 0.24, 20.761], [2.695, 5.843, 22.614], [3.981, 0.648, 20.994], [7.944, 5.843, 22.615], [8.307, 5.221, 19.669], [7.954, 2.359, 22.615], [10.478, 9.344, 22.802], [8.312, 9.231, 18.948], [4.81, 5.465, 18.195], [1.445, 2.348, 24.193], [7.984, 7.596, 24.566], [10.315, 2.633, 18.264], [5.543, 7.603, 24.631], [5.101, 5.751, 20.178], [9.339, 3.28, 16.576], [10.166, 7.632, 17.34], [4.219, 4.077, 21.018], [4.107, 4.1, 23.1], [6.696, 2.351, 24.198], [5.224, 9.348, 22.809], [5.594, 9.277, 18.872], [9.174, 3.836, 20.908], [0.62, 2.789, 15.706], [8.907, 7.822, 20.98], [6.622, 3.953, 19.99], [3.797, 2.326, 18.494], [0.293, 7.597, 24.626], [6.896, 10.316, 17.879], [5.547, 0.6, 24.623], [9.359, 7.594, 23.098], [5.54, 4.1, 24.629], [6.999, 8.728, 20.587], [4.113, 0.601, 23.097], [2.732, 7.596, 24.568], [6.691, 5.849, 24.201], [5.228, 2.352, 22.808], [7.439, 1.97, 20.592], [5.22, 5.851, 22.814], [0.081, 2.438, 20.22], [2.702, 9.347, 22.612], [1.469, 5.904, 20.767], [7.257, 0.357, 14.78], [3.556, 9.522, 16.282], [1.444, 9.344, 24.193], [9.272, 1.042, 20.872], [7.954, 9.347, 22.613], [3.226, 2.367, 20.438], [0.29, 4.095, 24.627], [9.364, 0.596, 23.095], [6.694, 9.348, 24.195], [1.627, 1.275, 19.788], [8.131, 4.634, 17.761], [1.44, 5.844, 24.197], [5.084, 7.687, 21.018], [1.392, 8.436, 16.612], [7.356, 0.929, 12.743], [8.282, 6.923, 16.272], [3.272, 9.003, 19.875], [0.852, 5.254, 14.316], [9.368, 4.938, 15.512], [10.242, 6.06, 19.522], [5.236, 6.711, 15.827], [6.956, 6.665, 19.645], [8.614, 1.83, 15.367], [1.589, 10.433, 11.095], [2.949, 7.509, 17.766], [0.092, 1.226, 14.031], [1.213, 9.472, 18.365], [6.137, 1.13, 16.375], [7.426, 9.335, 16.194], [1.155, 10.214, 15.599], [3.693, 10.34, 14.753], [5.354, 10.182, 14.21], [8.964, 9.847, 14.14], [1.072, 6.289, 12.357], [1.811, 1.392, 17.354], [5.703, 3.207, 17.608], [3.796, 6.212, 16.648]]}, "structure_after_r2SCAN": {"cell_angstrom": [10.5, 10.5, 30.0], "elements": "O Si O O Si O O O O O O O Si Si O O Si Si O O Si O O O O O O Si Si O Si Si O Si Si Si O Si O O O Si Si O O O O O Si Si O O Si Si O O O O O O Si O O O O Si O O O O Si O O O O Hf O O Hf O O O O O O O Hf O O O O O O Hf O O O O Hf O O O Hf Hf O O Hf Hf O O O O O O O O Hf O Hf O Hf Hf O Hf O Hf O Hf O Hf Hf O Hf O O Hf O Hf Hf O O Hf O Hf O Nd Nd Nd O O O O O O O Nd O O O O Mo O O O Nd Nd Mo", "tags": "11101010001001110000010010011111101100010101111100010010000101001011001012222211221111222121212211221211112221111112122212222121211121212221121111111111111111111111111", "positions_angstrom": [[2.22, 5.24, 10.149], [0.096, 9.798, 11.152], [9.697, 0.62, 11.535], [10.174, 3.996, 5.369], [4.484, 2.327, 11.238], [6.128, 1.006, 5.847], [5.644, 1.73, 10.297], [4.032, 7.667, 8.471], [0.287, 7.834, 7.685], [8.171, 8.088, 8.035], [3.775, 1.147, 12.094], [9.475, 1.37, 5.761], [5.433, 10.312, 6.742], [3.445, 4.364, 9.643], [9.97, 8.859, 10.0], [3.156, 1.508, 14.913], [9.619, 8.668, 8.435], [2.504, 10.096, 7.003], [2.319, 4.42, 5.748], [2.261, 8.677, 6.201], [0.765, 8.012, 6.141], [7.207, 7.002, 10.206], [1.303, 0.606, 6.63], [10.314, 9.224, 5.53], [8.829, 5.407, 11.714], [5.412, 8.695, 6.424], [7.575, 3.194, 5.671], [2.245, 6.345, 11.336], [3.061, 10.25, 11.698], [4.869, 5.013, 10.155], [7.651, 6.49, 11.697], [8.181, 1.304, 11.364], [10.21, 4.08, 9.952], [4.936, 7.294, 7.166], [4.961, 5.14, 11.788], [9.566, 3.976, 11.448], [6.409, 2.52, 7.974], [6.594, 1.3, 9.035], [6.242, 6.45, 7.614], [3.319, 2.877, 10.259], [8.523, 5.543, 8.593], [9.388, 8.467, 13.447], [10.264, 0.127, 6.414], [7.926, 0.879, 9.805], [0.034, 3.468, 12.636], [2.777, 9.58, 13.17], [6.302, 5.838, 12.34], [8.146, 7.701, 12.682], [9.132, 2.937, 6.078], [0.816, 5.0, 6.002], [6.099, 10.469, 8.224], [2.253, 7.738, 10.446], [6.217, 2.586, 6.348], [9.75, 4.507, 8.467], [2.774, 5.829, 19.39], [9.269, 3.171, 7.682], [0.504, 5.069, 7.6], [4.152, 6.164, 6.29], [0.719, 6.55, 5.437], [4.028, 9.468, 10.652], [3.755, 4.588, 6.521], [3.659, 6.036, 12.182], [2.544, 9.824, 8.595], [3.454, 4.271, 8.084], [0.104, 8.883, 12.468], [7.463, 6.754, 8.606], [4.916, 3.551, 12.248], [8.341, 2.905, 11.366], [3.888, 0.28, 6.601], [4.923, 3.544, 6.022], [3.217, 8.628, 9.495], [9.679, 10.195, 7.877], [0.964, 7.586, 20.314], [2.466, 2.008, 22.187], [10.241, 2.0, 22.382], [3.871, 7.25, 22.677], [2.499, 0.251, 24.138], [7.75, 0.252, 24.139], [9.939, 7.952, 19.052], [1.259, 3.477, 20.294], [10.234, 5.497, 22.386], [7.744, 3.751, 24.153], [2.114, 7.0, 15.136], [7.328, 1.574, 18.191], [9.935, 7.579, 14.666], [2.968, 4.679, 15.572], [9.117, 3.747, 22.678], [2.494, 3.749, 24.148], [0.06, 0.245, 24.197], [6.452, 0.0, 20.196], [2.458, 5.494, 22.19], [3.734, 0.31, 20.572], [7.708, 5.494, 22.192], [8.055, 5.154, 19.526], [7.717, 2.01, 22.192], [10.241, 8.995, 22.378], [8.048, 8.908, 18.674], [4.591, 5.193, 17.667], [1.208, 1.999, 23.77], [7.747, 7.248, 24.143], [10.138, 2.447, 17.929], [5.306, 7.254, 24.207], [4.707, 5.444, 19.699], [9.173, 3.293, 16.349], [9.954, 7.348, 17.136], [3.979, 3.746, 20.615], [3.87, 3.751, 22.677], [6.459, 2.003, 23.774], [4.987, 8.999, 22.386], [5.339, 8.942, 18.551], [8.883, 3.507, 20.5], [0.475, 2.812, 15.487], [8.57, 7.279, 20.54], [6.36, 3.722, 19.584], [3.618, 2.141, 18.118], [0.056, 7.248, 24.202], [6.652, 10.118, 17.687], [5.31, 0.251, 24.2], [9.122, 7.246, 22.674], [5.303, 3.751, 24.206], [6.64, 8.4, 20.185], [3.876, 0.253, 22.674], [2.495, 7.248, 24.145], [6.454, 5.5, 23.778], [4.992, 2.003, 22.385], [7.216, 1.765, 20.192], [4.984, 5.502, 22.391], [-0.155, 2.109, 19.852], [2.465, 8.998, 22.189], [1.191, 5.538, 20.362], [7.111, 0.281, 14.624], [3.361, 9.622, 16.2], [1.207, 8.995, 23.77], [9.044, 0.708, 20.485], [7.717, 8.998, 22.19], [2.986, 2.053, 20.039], [0.053, 3.746, 24.204], [9.127, 0.247, 22.672], [6.457, 9.0, 23.772], [1.411, 0.978, 19.362], [7.934, 4.635, 17.509], [1.203, 5.495, 23.774], [4.534, 7.345, 20.606], [1.029, 8.343, 16.221], [7.27, 0.888, 12.602], [8.074, 6.773, 16.049], [2.925, 8.788, 19.519], [0.87, 5.13, 14.271], [9.255, 4.946, 15.243], [10.017, 5.718, 19.176], [5.067, 6.725, 15.496], [6.518, 6.436, 19.327], [8.394, 1.872, 15.167], [1.58, 10.451, 11.044], [2.777, 7.413, 17.405], [-0.127, 1.272, 13.89], [0.902, 9.221, 18.081], [5.88, 0.949, 16.176], [7.303, 9.222, 15.993], [0.912, 10.226, 15.387], [3.638, 10.359, 14.654], [5.27, 10.071, 14.014], [8.871, 9.891, 14.004], [1.037, 6.216, 12.319], [1.621, 1.298, 17.007], [5.584, 3.008, 17.352], [3.599, 6.205, 16.261]]}, "notes_on_the_results": {"known_limit": "Where our DFT code holds a lanthanide's 4f shell in the core, it uses pslibrary's PAW files with an added f projector. That projector was set by agreement with VASP, so a repeat in VASP isn't wholly independent. "}, "run_times": ["melt and quench of 2 cells with the learned potential PET-MAD, 64 runs (167 atoms): 3,159 to 6,174 s each on 4 vCPUs (AMD EPYC).", "r²SCAN relaxation in our DFT code, 128 runs (167 atoms): 173 to 892 s each on 16 vCPUs (AMD EPYC, Intel Xeon).", "HSE06 single point in our DFT code, 4 runs (167 atoms): 528 to 905 s each on 16 vCPUs (AMD EPYC)."]}